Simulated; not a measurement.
{"conductor": "Ir (fcc)", "boundary": "Σ9 (221)[1-10] symmetric tilt boundary", "disorientation_deg": 38.9, "guest": "Ti", "series": ["The resistance that guests add to the Σ9 (221)[1-10] symmetric tilt boundary of Ir (fcc)", "The resistance that Ti adds to conductors' grain boundaries"], "method": "Landauer transmission at zero bias between two semi-infinite perfect crystals, from plane-wave PAW DFT in our DFT code, in r²SCAN, PBEsol, LAK (the meta-GGA of Lebeda, Aschebrock and Kümmel) and PBEsol+SOC (with spin–orbit coupling), all on one structure. The junction's potential comes from a slab of 76 atoms, with about 15 Å or more of each crystal, k-points that span 38 Å or more, a Gaussian smearing of 0.1 eV and no search for lower electronic states. Each crystal's potential comes from a bulk run of its own. The plane waves fade out smoothly around 570 eV in r²SCAN, 330 eV in PBEsol, 570 eV in LAK and 330 eV in PBEsol+SOC. The conductance per area, G, is averaged over the electrons' energies at 300 K, with the atoms at rest, and is summed over 788 inequivalent k-points in r²SCAN, which the program refined. With G₁ and G₂ the perfect crystals' ballistic conductances, the specific resistance is 1/G − (1/G₁ + 1/G₂)/2, a formula that takes the arriving electrons' directions to be randomised. 1 fΩ m² is 10⁻¹⁵ Ω m². Those sizes and methods are of the cell with 4.51 guests per nm². The clean boundary has the same cutoffs, in its own repeat.", "structure_found_by": "The clean boundary is flat, ordered and at 0 K. 1,811 trials on interatomic potentials, ranked by the learned potential PET-MAD, proposed its forms. r²SCAN relaxed the best in a periodic bicrystal, whose boundaries are about 12 Å apart, and this is the lowest that ended soundly, or the simplest that ties with it. It was then set between two perfect crystals at r²SCAN's lattice, which were held at the offset of that bicrystal's grains, and r²SCAN relaxed the 20 Å between them again, in a slab with about 7 Å or more of each. At 1.13 guests per nm², a learned potential proposed the guest's sites, r²SCAN relaxed 6 of them, and the lowest sound one was taken. Each denser cell starts from that site in a smaller repeat, with no new search, so it needn't be the lowest form at its coverage, and whether it would form wasn't calculated. Every cell was relaxed as a bicrystal with guests at one of its two boundaries, whose grains could part and slide, and then between perfect crystals as the clean one was. The guests are an ordered array, and not a random one. The dilute guest had no moment over 0.1 μB, so no cell has spin.", "tests": "On 15 ordered grain boundaries in 11 conductors, 25 Å of each crystal in the slab changed the resistance by at most 0.5%. Relaxing a region about 10 Å thicker around each of those boundaries changed its resistance by at most 2%. As a second code, SIESTA with TBtrans repeated 200 of our smaller ordered boundaries in PBEsol, on the same structures and by the same formula. Of those, 95 had a guest, and 183 were drawn at random. It gave no result on 2 more. Our DFT code's whole resistance differed from SIESTA's by a median 1.3%, and by at most 20%. In seven null tests, in which the guest was the host's own atom in a shaken supercell, the resistance came within 1.5% of the clean boundary's, and our margin for a real change is twice that. Without the refined run, what the guests add in the main method moved by a median 0.2% of the clean boundary's resistance, and by at most 3%, in 51 cells of 19 cases. A null test at copper's coherent twin was then 3.6% off, so without that run the margin is 7% at a boundary that reflects under a tenth.", "lab_check": "We found no usable measurement of what a known amount of an impurity adds to a boundary's resistance. On elemental metals' clean boundaries this method missed its lab check, as in earlier studies, since real polycrystals resisted up to several times as much.", "the_dilute_site": {"about": "In r²SCAN, PBEsol and RPBE, on r²SCAN's structures, scaled to each method's lattice, at a fixed length and at 0 K. A negative energy favours the boundary over the guest's lowest site in the bulk. In 20 tests, twice the area moved such an energy by about 0.04 eV on average (3 to 6% of the mean size), and by 0.2 eV at most. The lab check above isn't of these energies.", "sort": "in place of Ir", "distance_from_the_boundary's_plane_A": 3.59, "segregation_energy_eV": {"r²SCAN": -0.23, "PBEsol": -0.21, "RPBE": -0.21}}, "by_coverage": [{"guests_per_nm2": 1.13, "guests'_spacing_along_their_rows_and_between_those_A": [9.8, 9.0], "doubts": ["Some of these results are doubtful; see the notes after them."], "results": {"r²SCAN": {"specific_resistance_fOhm_m2": 0.704, "conductance_per_fOhm_m2": 0.8229, "perfect_crystal's_ballistic_conductance_per_fOhm_m2": 1.96, "percent_of_channels_reflected": 58.0, "program's_estimate_of_the_k_sum's_error_in_the_conductance_percent": 0.8}, "PBEsol": {"specific_resistance_fOhm_m2": 0.678, "conductance_per_fOhm_m2": 0.8445, "perfect_crystal's_ballistic_conductance_per_fOhm_m2": 1.98, "percent_of_channels_reflected": 57.3, "program's_estimate_of_the_k_sum's_error_in_the_conductance_percent": 0.9}, "LAK": {"specific_resistance_fOhm_m2": 0.751, "conductance_per_fOhm_m2": 0.7873, "perfect_crystal's_ballistic_conductance_per_fOhm_m2": 1.92, "percent_of_channels_reflected": 59.1, "program's_estimate_of_the_k_sum's_error_in_the_conductance_percent": 0.9}, "PBEsol+SOC": {"specific_resistance_fOhm_m2": 0.743, "conductance_per_fOhm_m2": 0.7829, "perfect_crystal's_ballistic_conductance_per_fOhm_m2": 1.87, "percent_of_channels_reflected": 58.2, "program's_estimate_of_the_k_sum's_error_in_the_conductance_percent": 0.9}}, "clean_boundary's_specific_resistance_fOhm_m2": {"r²SCAN": 0.634, "PBEsol": 0.61, "LAK": 0.674, "PBEsol+SOC": 0.672}, "added_resistance_fOhm_m2": {"r²SCAN": 0.07, "PBEsol": 0.068, "LAK": 0.076, "PBEsol+SOC": 0.072}, "added_as_percent_of_the_clean": {"r²SCAN": 11, "PBEsol": 11, "LAK": 11, "PBEsol+SOC": 11}, "agreement": "All 4 methods with a value have it raise the resistance, by 11%.", "in_r²SCAN": {"guest's_neighbours_within_1.25_times_its_shortest_bonds_A": {"Ir": [2.62, 2.69, 2.69, 2.7, 2.7, 2.71, 2.71, 2.71, 2.71, 2.76, 2.77, 2.77]}, "widening_over_the_clean_boundary_A": 0.0, "grains'_slide_from_the_start_A": 0.02, "largest_change_in_a_distance_under_3.5_A_from_the_start_A": 0.01, "guest's_Bader_charge_e": 1.63}, "notes_on_the_results": {"doubts": ["In r²SCAN and PBEsol and LAK and PBEsol+SOC this cell or the clean one lacks the second, refined self-consistent run, so their difference is less sure."]}}, {"guests_per_nm2": 2.25, "guests'_spacing_along_their_rows_and_between_those_A": [5.4, 8.2], "doubts": ["Some of these results are doubtful; see the notes after them."], "results": {"r²SCAN": {"specific_resistance_fOhm_m2": 0.795, "conductance_per_fOhm_m2": 0.7658, "perfect_crystal's_ballistic_conductance_per_fOhm_m2": 1.96, "percent_of_channels_reflected": 60.9, "program's_estimate_of_the_k_sum's_error_in_the_conductance_percent": 0.8}, "PBEsol": {"specific_resistance_fOhm_m2": 0.764, "conductance_per_fOhm_m2": 0.7875, "perfect_crystal's_ballistic_conductance_per_fOhm_m2": 1.98, "percent_of_channels_reflected": 60.2, "program's_estimate_of_the_k_sum's_error_in_the_conductance_percent": 0.8}, "LAK": {"specific_resistance_fOhm_m2": 0.847, "conductance_per_fOhm_m2": 0.7317, "perfect_crystal's_ballistic_conductance_per_fOhm_m2": 1.93, "percent_of_channels_reflected": 62.0, "program's_estimate_of_the_k_sum's_error_in_the_conductance_percent": 0.8}, "PBEsol+SOC": {"specific_resistance_fOhm_m2": 0.817, "conductance_per_fOhm_m2": 0.7397, "perfect_crystal's_ballistic_conductance_per_fOhm_m2": 1.87, "percent_of_channels_reflected": 60.5, "program's_estimate_of_the_k_sum's_error_in_the_conductance_percent": 0.9}}, "clean_boundary's_specific_resistance_fOhm_m2": {"r²SCAN": 0.634, "PBEsol": 0.61, "LAK": 0.674, "PBEsol+SOC": 0.672}, "added_resistance_fOhm_m2": {"r²SCAN": 0.161, "PBEsol": 0.154, "LAK": 0.173, "PBEsol+SOC": 0.146}, "added_as_percent_of_the_clean": {"r²SCAN": 25, "PBEsol": 25, "LAK": 26, "PBEsol+SOC": 22}, "agreement": "All 4 methods with a value have it raise the resistance, by 22% to 26%.", "in_r²SCAN": {"guest's_neighbours_within_1.25_times_its_shortest_bonds_A": {"Ir": [2.62, 2.7, 2.7, 2.7, 2.7, 2.72, 2.72, 2.72, 2.72, 2.76, 2.77, 2.77]}, "widening_over_the_clean_boundary_A": 0.0, "grains'_slide_from_the_start_A": 0.04, "largest_change_in_a_distance_under_3.5_A_from_the_start_A": 0.06, "guest's_Bader_charge_e": 1.64}, "notes_on_the_results": {"doubts": ["In r²SCAN and PBEsol and LAK and PBEsol+SOC this cell or the clean one lacks the second, refined self-consistent run, so their difference is less sure."]}}, {"guests_per_nm2": 4.51, "guests'_spacing_along_their_rows_and_between_those_A": [2.7, 8.2], "doubts": ["Some of these results are doubtful; see the notes after them."], "results": {"r²SCAN": {"specific_resistance_fOhm_m2": 0.917, "conductance_per_fOhm_m2": 0.7003, "perfect_crystal's_ballistic_conductance_per_fOhm_m2": 1.96, "percent_of_channels_reflected": 64.2, "program's_estimate_of_the_k_sum's_error_in_the_conductance_percent": 0.8}, "PBEsol": {"specific_resistance_fOhm_m2": 0.883, "conductance_per_fOhm_m2": 0.7198, "perfect_crystal's_ballistic_conductance_per_fOhm_m2": 1.97, "percent_of_channels_reflected": 63.5, "program's_estimate_of_the_k_sum's_error_in_the_conductance_percent": 0.8}, "LAK": {"specific_resistance_fOhm_m2": 0.973, "conductance_per_fOhm_m2": 0.6701, "perfect_crystal's_ballistic_conductance_per_fOhm_m2": 1.92, "percent_of_channels_reflected": 65.2, "program's_estimate_of_the_k_sum's_error_in_the_conductance_percent": 0.8}, "PBEsol+SOC": {"specific_resistance_fOhm_m2": 0.954, "conductance_per_fOhm_m2": 0.6721, "perfect_crystal's_ballistic_conductance_per_fOhm_m2": 1.87, "percent_of_channels_reflected": 64.1, "program's_estimate_of_the_k_sum's_error_in_the_conductance_percent": 0.9}}, "clean_boundary's_specific_resistance_fOhm_m2": {"r²SCAN": 0.634, "PBEsol": 0.61, "LAK": 0.674, "PBEsol+SOC": 0.672}, "added_resistance_fOhm_m2": {"r²SCAN": 0.282, "PBEsol": 0.272, "LAK": 0.298, "PBEsol+SOC": 0.282}, "added_as_percent_of_the_clean": {"r²SCAN": 45, "PBEsol": 45, "LAK": 44, "PBEsol+SOC": 42}, "agreement": "All 4 methods with a value have it raise the resistance, by 42% to 45%.", "in_r²SCAN": {"guest's_neighbours_within_1.25_times_its_shortest_bonds_A": {"Ir": [2.64, 2.67, 2.67, 2.7, 2.7, 2.71, 2.71, 2.75, 2.76, 2.76], "Ti": [2.72, 2.72]}, "widening_over_the_clean_boundary_A": 0.0, "grains'_slide_from_the_start_A": 0.07, "largest_change_in_a_distance_under_3.5_A_from_the_start_A": 0.06, "guest's_Bader_charge_e": 1.54}, "notes_on_the_results": {"doubts": ["In r²SCAN and PBEsol and LAK and PBEsol+SOC this cell or the clean one lacks the second, refined self-consistent run, so their difference is less sure."]}}], "the_boundary": {"about": "In r²SCAN, for the clean boundary in the periodic bicrystal. A bond joins atoms within 3.28 Å. An atom is disturbed if its neighbours lie, as a root mean square, over a tenth of the shortest bond from their places in either grain.", "lattice_constants_A": [3.845, 3.845, 3.845], "energy_J_m2": 1.286, "excess_volume_A3_per_A2": 0.3, "repeat's_area_A2": 22.2, "the_boundary's_plane_is": "a glide plane", "disturbed_atoms_per_nm2": 36.1, "net_bonds_missing_per_nm2": 27.1, "shortest_distances_A": {"bicrystal": {"Ir–Ir": 2.56}, "bulk": {"Ir–Ir": 2.72}}}, "structure_at_4.51_guests_per_nm2": {"guest's_place_among_the_atoms_between_counted_from_0": 9, "repeat_in_the_plane_A": [[2.7188, 0.0, 0.0], [0.0, 8.1564, 0.0]], "lower_crystal": {"fills_the_heights_below_A": 2.725, "vectors_A": [[-2.7188, 0.0, 0.0], [0.0, -8.1564, 0.0], [1.3594, 2.2657, 0.6408]], "atoms_A": [["Ir", 0.679, 2.024, 6.25]]}, "atoms_between_A": [["Ir", 2.039, 7.001, 3.047], ["Ir", 0.679, 1.122, 3.677], ["Ir", 2.039, 3.393, 4.332], ["Ir", 0.679, 5.672, 4.956], ["Ir", 2.039, 7.926, 5.616], ["Ir", 0.679, 2.047, 6.273], ["Ir", 2.039, 4.276, 6.92], ["Ir", 0.679, 6.519, 7.519], ["Ir", 2.039, 0.719, 8.189], ["Ti", 0.679, 2.907, 8.89], ["Ir", 2.039, 5.185, 9.415], ["Ir", 0.679, 7.506, 10.073], ["Ir", 2.038, 1.513, 10.777], ["Ir", 0.679, 3.905, 11.329], ["Ir", 2.038, 6.094, 11.935], ["Ir", 0.679, 2.046, 13.036], ["Ir", 2.038, 8.019, 13.644], ["Ir", 0.679, 5.693, 14.212], ["Ir", 2.038, 3.472, 14.886], ["Ir", 0.679, 1.2, 15.533], ["Ir", 2.038, 7.088, 16.172], ["Ir", 0.679, 4.832, 16.791], ["Ir", 2.038, 2.566, 17.442], ["Ir", 0.679, 0.287, 18.088], ["Ir", 2.038, 6.19, 18.717], ["Ir", 0.679, 3.928, 19.369], ["Ir", 2.038, 1.66, 19.987], ["Ir", 0.679, 7.545, 20.65], ["Ir", 2.038, 5.279, 21.287], ["Ir", 0.679, 3.006, 21.928]], "upper_crystal": {"fills_the_heights_above_A": 22.245, "vectors_A": [[2.7188, 0.0, 0.0], [0.0, 8.1564, 0.0], [-1.3594, -2.2657, 0.6408]], "atoms_A": [["Ir", 2.038, 6.183, 18.72]]}}, "run_times": ["r²SCAN relaxation between two leads, in our DFT code (52 atoms): 10 s on one H200.", "r²SCAN relaxation of a bicrystal and its third vector, in our DFT code, 4 runs (76 to 152 atoms): 44 to 351 s each on 32 vCPUs (AMD EPYC, AMD EPYC 9755).", "r²SCAN relaxation between two leads, in our DFT code, 3 runs (52 to 208 atoms): 245 to 3,634 s each on 32 vCPUs (AMD EPYC, Intel Xeon).", "r²SCAN transmission in our DFT code, 2 runs (76 to 304 atoms): 50 to 570 s each on one H100.", "PBEsol transmission in our DFT code (304 atoms): 459 s on one H100.", "LAK transmission in our DFT code, 2 runs (76 to 304 atoms): 53 to 507 s each on one H100.", "PBEsol+SOC transmission in our DFT code, 4 runs (76 to 304 atoms): 120 to 2,888 s each on one H100.", "PBEsol transmission in our DFT code, 3 runs (76 to 152 atoms): 511 to 2,220 s each on 32 vCPUs (AMD EPYC, AMD EPYC 9755).", "r²SCAN transmission in our DFT code, 2 runs (76 to 152 atoms): 1,092 to 2,633 s each on 32 vCPUs (AMD EPYC 9755).", "LAK transmission in our DFT code, 2 runs (76 to 152 atoms): 834 to 2,354 s each on 32 vCPUs (AMD EPYC).", "r²SCAN relaxation of a bicrystal and its third vector, in our DFT code, 2 runs (38 atoms): 33 to 85 s each on 16 vCPUs (AMD EPYC, Intel Xeon)."]}